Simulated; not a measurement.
{"property": "binding energies and charge levels of a defect pair", "host": "4H-SiC", "formula": "SiC", "space_group": "P6_3mc", "defect": "Sc on a site of Si next to Si on a site of C", "symbol": "Sc_Si–Si_C", "method": "The defects' values and the gaps are calculated by DFT, and not measured. The main ones are the hybrid HSE06's, with r²SCAN's beside them where those were obtained. The program is the DFT code, a plane-wave PAW code, at 420 eV, with one mean-value k-point in each supercell. In every functional the cell is held at r²SCAN's lattice, and the host's sites and the distances between them are r²SCAN's. At each charge r²SCAN relaxed many starts in the small cell (sites, bonds made or broken, spins and random moves), and the best of those in the main cell. HSE06 then relaxed the best few at the charges that might be stable, with further starts where a carrier might settle on one atom. In the main cell the lowest states' energies add r²SCAN's change from that k-point to a 2×2×2 mesh. Charged cells have Kumagai and Oba's correction (Phys. Rev. B 89, 195205), by our own code, with the static permittivity. Band edges are the perfect crystal's in the same functional, a hybrid's from a coarse mesh plus r²SCAN's change to a fine one, and they aren't shifted to the measured gap. As a check of the size, r²SCAN's lowest structures were relaxed again in the large cell. There is no spin–orbit coupling, dispersion term or vibrational energy. Each run's spin is collinear and fixed. Open shells with no net spin were tried only on dangling bonds in a covalent crystal, or where some moments had turned over by themselves. Holes on separate anions were mostly tried only with parallel spins, so their net spin is undecided.", "known_error": "Against 60 measured levels of pairs, most of them in Si and none a deep one in an oxide, this method's HSE06 missed by 0.09 eV on average and by at most 0.42, so close levels or spins may be in the wrong order, and 14 of the 60 came out metastable or at or beyond a band's edge. Against 18 measured binding energies HSE06 missed by 0.21 eV on average and by at most 0.74, nearly always binding too strongly. Other functionals' values weren't checked against measurements. Levels in wide-gap oxides and nitrides are probably less sure, since they move with the share of exact exchange. The large cell moved about 95% of r²SCAN's levels and bindings by 0.09 eV or less, though it tends to move a layered host's further. Searching 61 defects again, with three times the random moves, found a lower state in HSE06 for 5 of them, by 0.2 to 0.5 eV, and at 7 of 183 stable charges.", "definitions": "The two parts are nearest neighbours of their kinds of site, and an interstitial lies beside its partner or on an atom beside it. A binding energy is the separate parts' energy less the pair's, so it's positive where they attract. At a fixed charge the parts share it in the cheapest way that their counted states allow, which may leave a hole (h⁺) or an electron (e⁻) to the crystal. At a given Fermi level each has its own stable charge, and electrons come and go at that level. A neutral defect is the lowest of its neutral state and its charged ones with their carriers given to the crystal, at the band's edge or self-trapped. Each charge has the lowest sites, shape and spin that were found for it, so a level may join states on unlike sites. Levels are thermodynamic. Stable charges, structures and unlabelled values are HSE06's. A level at or just beyond an edge is of a localised state, and may lie inside the real gap, above all where HSE06's is too narrow. Another functional's values are for the same charges, from its own valence band, and may lie outside its own gap. They're left out where no such state was obtained in it, or its lowest isn't counted. A state isn't counted if a carrier has over 30% of its weight spread on the far half of the atoms, so shallow, hydrogen-like levels are missing, and such a donor or acceptor shows as charged across the gap. Nor is one in which the host breaks down at an extreme charge, by joining its anions with more holes than the parts bring or by further atoms leaving their sites, though most that have a milder charge's shape do count, as do most pairs with v_O at +2. Such states weren't searched in full. A state's energy is its cell's less the perfect cell's, with its electrons exchanged at the valence band's top and no reservoir for its atoms. Its nearest atoms are in Å from its middle. An atom's moment is the spin in its share of the cell, which can be a neighbour's dangling bond's. A small v is a vacancy.", "notes_with_values_in_HSE06_unless_they_name_another_method": ["Some of these results are doubtful; see the notes after them."], "band_gap_eV": {"HSE06": 3.14, "r2SCAN": 2.6}, "binding_energies": {"at_fixed_charge": [{"reaction": "Sc_Si(0) + Si_C(+1) + 3 h⁺ → Sc_Si–Si_C(+4)", "binding_eV": {"HSE06": 3.3}}, {"reaction": "Sc_Si(0) + Si_C(+1) + 2 h⁺ → Sc_Si–Si_C(+3)", "binding_eV": {"HSE06": 3.09}}, {"reaction": "Sc_Si(0) + Si_C(+1) → Sc_Si–Si_C(+1)", "binding_eV": {"HSE06": 1.3, "r2SCAN": 0.93, "r2SCAN_in_the_large_cell": 0.87}}, {"reaction": "Sc_Si(0) + Si_C(0) → Sc_Si–Si_C(0)", "binding_eV": {"HSE06": 0.69, "r2SCAN": 0.55, "r2SCAN_in_the_large_cell": 0.64}}, {"reaction": "Sc_Si(-1) + Si_C(0) → Sc_Si–Si_C(-1)", "binding_eV": {"HSE06": -0.26, "r2SCAN": -0.3, "r2SCAN_in_the_large_cell": -0.25}}], "by_fermi_level_in_HSE06": [{"fermi_level": "the valence band's top", "reaction": "Sc_Si(0) + Si_C(+1) → Sc_Si–Si_C(+4) + 3 e⁻", "binding_eV": {"HSE06": 3.3}}, {"fermi_level": "mid-gap", "reaction": "Sc_Si(-1) + Si_C(0) → Sc_Si–Si_C(-1)", "binding_eV": {"HSE06": -0.26}}, {"fermi_level": "the conduction band's bottom", "reaction": "Sc_Si(-1) + Si_C(0) → Sc_Si–Si_C(-1)", "binding_eV": {"HSE06": -0.26}}], "between_neutral_defects_in_HSE06": {"binding_eV": {"HSE06": 0.69}, "with_their_carriers_in_the_crystal": []}, "further_apart_in_r2SCAN": {"charge": -1, "about": "Some pairings beyond nearest neighbours, on the nearest pair's kinds of site, each relaxed once at its spin, with no search. A negative energy means that it's bound more strongly.", "pairings": [{"sites_apart_Å": 3.15, "energy_above_the_nearest_pair_eV": {"r2SCAN": -1.02}}, {"sites_apart_Å": 3.61, "energy_above_the_nearest_pair_eV": {"r2SCAN": -0.45}}, {"sites_apart_Å": 4.4, "energy_above_the_nearest_pair_eV": {"r2SCAN": -0.22}}]}}, "stable_charges_in_HSE06": [4, 3, 1, 0, -1], "charge_transition_levels": [{"transition": "(+4/+3)", "above_valence_band_eV": {"HSE06": 0.21, "r2SCAN": -0.15, "r2SCAN_in_the_large_cell": -0.13}, "below_conduction_band_in_HSE06_eV": 2.93}, {"transition": "(+3/+1)", "above_valence_band_eV": {"HSE06": 0.9, "r2SCAN": 0.51, "r2SCAN_in_the_large_cell": 0.52}, "below_conduction_band_in_HSE06_eV": 2.24}, {"transition": "(+1/0)", "above_valence_band_eV": {"HSE06": 0.91, "r2SCAN": 0.43, "r2SCAN_in_the_large_cell": 0.3}, "below_conduction_band_in_HSE06_eV": 2.23}, {"transition": "(0/-1)", "above_valence_band_eV": {"HSE06": 1.42, "r2SCAN": 1.08, "r2SCAN_in_the_large_cell": 1.09}, "below_conduction_band_in_HSE06_eV": 1.72}], "levels_of_metastable_charges_between": [{"transition": "(+3/+2)", "above_valence_band_eV": {"HSE06": 1.01, "r2SCAN": 0.56}, "below_conduction_band_in_HSE06_eV": 2.13}, {"transition": "(+2/+1)", "above_valence_band_eV": {"HSE06": 0.79, "r2SCAN": 0.45}, "below_conduction_band_in_HSE06_eV": 2.35}], "parts_alone": {"Sc_Si": {"stable_charges_in_HSE06": [0, -1], "charge_transition_levels": [{"transition": "(0/-1)", "above_valence_band_eV": {"HSE06": 0.47, "r2SCAN": 0.23, "r2SCAN_in_the_large_cell": 0.2}, "below_conduction_band_in_HSE06_eV": 2.67}], "levels_at_or_just_beyond_an_edge_in_HSE06": [{"transition": "(+1/0)", "above_valence_band_eV": {"HSE06": -0.04, "r2SCAN": -0.22}, "below_conduction_band_in_HSE06_eV": 3.18}]}, "Si_C": {"stable_charges_in_HSE06": [1, 0], "charge_transition_levels": [{"transition": "(+1/0)", "above_valence_band_eV": {"HSE06": 0.3, "r2SCAN": 0.05, "r2SCAN_in_the_large_cell": 0.07}, "below_conduction_band_in_HSE06_eV": 2.84}]}}, "states": [{"method": "HSE06, with r²SCAN's change to the finer mesh in its energy", "charge": 5, "stable_for_fermi_levels_eV": null, "net_spin_μB": 0, "structure": "One Si lies between the sites, with 4 C at 1.80 to 1.89 Å, 3 Si at 2.39 to 2.45 Å and 1 Sc at 2.42 Å. One Sc lies between the sites, with 4 C at 2.30 to 2.48 Å and 6 Si at 2.42 to 2.83 Å. A 4-fold site of Si is empty, 1.17 Å from the Si and 1.35 Å from the Sc. A 4-fold site of C is empty, 3.06 Å from the Si and 1.15 Å from the Sc. The two empty sites are 1.89 Å apart. Those two atoms are 2.42 Å apart.", "energy_eV": {"HSE06": -1880.848}, "of_which_Kumagai_Oba_correction_eV": 4.441}, {"method": "HSE06, with r²SCAN's change to the finer mesh in its energy", "charge": 4, "stable_for_fermi_levels_eV": [0.0, 0.21], "net_spin_μB": 1, "structure": "One Si lies between the sites, with 4 C at 1.81 to 1.89 Å, 1 Sc at 2.35 Å and 3 Si at 2.39 to 2.44 Å. One Sc lies between the sites, with 4 C at 2.33 to 2.61 Å and 6 Si at 2.35 to 2.79 Å. A 4-fold site of Si is empty, 1.18 Å from the Si and 1.25 Å from the Sc. A 4-fold site of C is empty, 3.07 Å from the Si and 1.09 Å from the Sc. The two empty sites are 1.89 Å apart. Those two atoms are 2.35 Å apart. Its largest moments, in μB, are 0.46 on Sc and 0.21 on Si.", "energy_eV": {"HSE06": -1881.404}, "of_which_Kumagai_Oba_correction_eV": 2.969, "nearest_atoms": ["Si -0.20 0.11 -1.62", "Sc 0.47 -0.27 0.61", "C -1.70 0.98 -1.12", "C -0.12 -1.70 -1.15", "C 1.42 0.95 -1.14", "C -0.15 0.08 -3.51", "Si -0.24 1.90 2.19", "Si -1.77 -0.75 2.18", "Si 1.80 -1.03 2.42", "Si -1.84 1.06 -3.07", "Si 1.54 1.03 -3.06", "Si -0.13 -1.85 -3.07", "C 1.40 -2.55 1.43", "C 2.92 0.06 1.43"], "next_state_found": {"method": "HSE06, with r²SCAN's change to the finer mesh in its energy", "higher_by_eV": {"HSE06": 0.32}, "net_spin_μB": 1, "structure": "One Si lies between the sites, with 4 C at 1.82 to 1.92 Å, 3 Si at 2.42 to 2.50 Å and 1 Sc at 2.48 Å. One Sc lies between the sites, with 3 C at 2.13 to 2.33 Å and 5 Si at 2.44 to 2.71 Å. A 4-fold site of Si is empty, 1.12 Å from the Si and 1.49 Å from the Sc. A 4-fold site of C is empty, 3.01 Å from the Si and 1.19 Å from the Sc. The two empty sites are 1.89 Å apart. Those two atoms are 2.48 Å apart. Its largest moments, in μB, are 0.38 on Sc, 0.20 on Si and 0.18 on Si."}}, {"method": "HSE06, with r²SCAN's change to the finer mesh in its energy", "charge": 3, "stable_for_fermi_levels_eV": [0.21, 0.9], "net_spin_μB": 0, "structure": "One Si lies between the sites, with 4 C at 1.82 to 1.90 Å, 1 Sc at 2.30 Å and 3 Si at 2.40 to 2.44 Å. One Sc lies between the sites, with 6 Si at 2.29 to 2.81 Å and 4 C at 2.35 to 2.68 Å. A 4-fold site of Si is empty, 1.17 Å from the Si and 1.20 Å from the Sc. A 4-fold site of C is empty, 3.06 Å from the Si and 1.07 Å from the Sc. The two empty sites are 1.89 Å apart. Those two atoms are 2.30 Å apart.", "energy_eV": {"HSE06": -1881.197}, "of_which_Kumagai_Oba_correction_eV": 1.759, "nearest_atoms": ["Si -0.17 0.09 -1.61", "Sc 0.42 -0.24 0.59", "C -1.69 0.97 -1.12", "C -0.11 -1.73 -1.17", "C 1.44 0.95 -1.16", "C -0.14 0.08 -3.51", "Si -1.75 -0.72 2.17", "Si -0.24 1.87 2.19", "Si 1.64 -0.94 2.40", "Si -1.82 1.05 -3.06", "Si 1.55 1.03 -3.06", "Si -0.12 -1.86 -3.07"], "next_state_found": {"method": "HSE06, with r²SCAN's change to the finer mesh in its energy", "higher_by_eV": {"HSE06": 0.24}, "net_spin_μB": 2, "structure": "One Si lies between the sites, with 4 C at 1.82 to 1.90 Å, 1 Sc at 2.36 Å and 3 Si at 2.39 to 2.44 Å. One Sc lies between the sites, with 6 Si at 2.36 to 2.85 Å and 5 C at 2.38 to 3.01 Å. A 4-fold site of Si is empty, 1.17 Å from the Si and 1.25 Å from the Sc. A 4-fold site of C is empty, 3.05 Å from the Si and 1.01 Å from the Sc. The two empty sites are 1.89 Å apart. Those two atoms are 2.36 Å apart. Its largest moments, in μB, are 0.76 on Sc, 0.24 on Si, 0.19 on Si and 0.18 on Si."}}, {"method": "HSE06, with r²SCAN's change to the finer mesh in its energy", "charge": 2, "stable_for_fermi_levels_eV": null, "net_spin_μB": 1, "structure": "One Si lies between the sites, with 4 C at 1.82 to 1.92 Å, 1 Sc at 2.30 Å and 3 Si at 2.40 to 2.45 Å. One Sc lies between the sites, with 6 Si at 2.28 to 2.84 Å and 4 C at 2.39 to 2.69 Å. A 4-fold site of Si is empty, 1.15 Å from the Si and 1.22 Å from the Sc. A 4-fold site of C is empty, 3.03 Å from the Si and 1.01 Å from the Sc. The two empty sites are 1.89 Å apart. Those two atoms are 2.30 Å apart. Its largest moments, in μB, are 0.30 on Sc, 0.20 on Si and 0.19 on Si.", "energy_eV": {"HSE06": -1880.186}, "of_which_Kumagai_Oba_correction_eV": 0.873}, {"method": "HSE06, with r²SCAN's change to the finer mesh in its energy", "charge": 1, "stable_for_fermi_levels_eV": [0.9, 0.91], "net_spin_μB": 0, "structure": "One Sc lies 0.30 Å from a 4-fold site of Si, with 3 C at 2.12 to 2.17 Å and 1 Si at 2.59 Å. One Si lies between the sites, with 2 C at 2.02 to 2.46 Å, 3 Si at 2.11 to 2.22 Å and 1 Sc at 2.59 Å. Those two atoms are 2.59 Å apart.", "energy_eV": {"HSE06": -1879.399}, "of_which_Kumagai_Oba_correction_eV": 0.302, "nearest_atoms": ["Sc -0.07 1.25 0.32", "Si 0.07 -1.25 -0.32", "C 1.35 -2.80 -0.16", "Si 1.87 -1.07 0.75", "C 1.62 2.43 -0.19", "C -1.75 2.47 -0.19", "C -0.06 1.46 2.48", "Si -1.88 -1.26 0.66", "Si -0.06 -0.32 -2.34", "C -1.66 -2.99 -0.14"], "next_state_found": {"method": "HSE06, with r²SCAN's change to the finer mesh in its energy", "higher_by_eV": {"HSE06": 0.21}, "net_spin_μB": 0, "structure": "One Sc lies 0.33 Å from a 4-fold site of Si, with 3 C at 2.13 to 2.14 Å and 1 Si at 2.57 Å. One Si lies between the sites, with 3 C at 2.08 to 2.47 Å, 3 Si at 2.11 to 2.20 Å and 1 Sc at 2.57 Å. A 4-fold site of C is empty, 1.56 Å from the Sc and 1.02 Å from the Si. Those two atoms are 2.57 Å apart."}}, {"method": "HSE06, with r²SCAN's change to the finer mesh in its energy", "charge": 0, "stable_for_fermi_levels_eV": [0.91, 1.42], "net_spin_μB": 1, "structure": "One Si lies on a 4-fold site of C, with 3 Si at 2.17 to 2.18 Å and 1 Sc at 2.52 Å. One Sc lies 0.75 Å from a 4-fold site of Si, with 4 C at 2.07 to 2.28 Å and 4 Si at 2.52 to 2.63 Å. Those two atoms are 2.52 Å apart. Its largest moments, in μB, are 0.47 on Si and 0.17 on Sc.", "energy_eV": {"HSE06": -1878.49}, "of_which_Kumagai_Oba_correction_eV": 0, "nearest_atoms": ["Si -0.01 0.00 1.26", "Sc 0.01 0.00 -1.26", "C -0.01 -2.07 -1.20", "C -1.79 1.02 -1.20", "C 1.80 1.04 -1.20", "Si 0.00 2.03 2.04", "Si 1.76 -1.01 2.04", "Si -1.77 -1.02 2.04", "C 0.00 0.00 -3.55", "Si 0.00 -1.92 -3.06", "Si 1.67 0.96 -3.06", "Si -1.67 0.96 -3.06"], "next_state_found": {"method": "HSE06", "higher_by_eV": {"HSE06": 0.35}, "net_spin_μB": 1, "structure": "One Sc lies between the sites, with 6 C at 2.06 to 2.75 Å and 3 Si at 2.50 to 2.57 Å. One Si lies 0.34 Å from a 4-fold site of C, with 3 Si at 2.20 Å and 1 Sc at 2.57 Å. A 4-fold site of Si is empty, 1.03 Å from the Sc and 1.54 Å from the Si. Those two atoms are 2.57 Å apart. Its largest moments, in μB, are 0.37 on Si and 0.18 on Sc."}}, {"method": "HSE06, with r²SCAN's change to the finer mesh in its energy", "charge": -1, "stable_for_fermi_levels_eV": [1.42, 3.14], "net_spin_μB": 0, "structure": "One Si lies on a 4-fold site of C, with 3 Si at 2.16 Å and 1 Sc at 2.42 Å. One Sc lies 0.72 Å from a 4-fold site of Si, with 4 C at 2.09 to 2.34 Å and 4 Si at 2.42 to 2.66 Å. Those two atoms are 2.42 Å apart.", "energy_eV": {"HSE06": -1877.069}, "of_which_Kumagai_Oba_correction_eV": 0.05, "nearest_atoms": ["Si 0.00 0.00 1.21", "Sc 0.00 0.00 -1.21", "C -0.01 -2.09 -1.22", "C -1.81 1.03 -1.23", "C 1.82 1.05 -1.22", "Si 0.00 1.97 2.08", "Si 1.71 -0.98 2.08", "Si -1.72 -0.99 2.08", "C 0.00 0.00 -3.55"], "next_state_found": {"method": "HSE06", "higher_by_eV": {"HSE06": 0.55}, "net_spin_μB": 0, "structure": "One Si lies on a 4-fold site of C, with 3 Si at 2.17 Å and 1 Sc at 2.42 Å. One Sc lies 0.81 Å from a 4-fold site of Si, with 6 C at 2.08 to 2.91 Å and 3 Si at 2.42 to 2.60 Å. Those two atoms are 2.42 Å apart."}}], "search": {"charges_tried": [-3, -2, -1, 0, 1, 2, 3, 4, 5], "r2SCAN_relaxations_in_the_small_cell": 488, "r2SCAN_relaxations_in_the_main_cell": 49, "HSE06_relaxations": 30}, "host_crystal": {"lattice": "relaxed in r²SCAN", "primitive_cell_Å": ["3.0775 0.0000 0.0000", "-1.5388 2.6652 0.0000", "0.0000 0.0000 10.0765"], "atoms_Å": ["Si 0.0000 0.0000 10.0762", "Si 0.0000 0.0000 5.0380", "Si 0.0000 1.7768 2.5194", "Si 1.5388 0.8884 7.5577", "C 0.0000 0.0000 1.8885", "C 0.0000 0.0000 6.9268", "C 0.0000 1.7768 4.4143", "C 1.5388 0.8884 9.4526"], "static_permittivity_in_r2SCAN_xx_yy_zz": [9.7, 9.7, 10.4], "supercells": {"small": {"atoms": 96, "nearest_image_Å": 10.7}, "main": {"atoms": 160, "nearest_image_Å": 12.3, "matrix": [[0, 4, 0], [2, -1, -1], [-5, -2, 0]], "k_point": [0.188, 0.145, 0.25]}, "large": {"atoms": 320, "nearest_image_Å": 15.9}}}, "notes_on_the_results": {"notes_with_values_in_HSE06_unless_they_name_another_method": ["Sc_Si–Si_C(+4) has a charge correction of 3.0 eV, so its energy is less sure.", "Sc_Si(+1) has another spin within 0.1 eV, so its spin is undecided."]}, "run_times": ["search of many r²SCAN relaxations, four at a time, in the small cell, 12 runs (96 atoms): 488 to 1,304 s each on 16 vCPUs (AMD EPYC).", "r²SCAN relaxation, in the main cell, 53 runs: 28 to 134 s each on 8 vCPUs (AMD EPYC, Intel Xeon).", "HSE06 band edges, in the primitive cell (8 atoms): 8 s on 32 vCPUs (AMD EPYC).", "r²SCAN band edges, in the primitive cell, 2 runs (8 atoms): 6 to 10 s each on 32 vCPUs (AMD EPYC).", "HSE06 relaxation, in the main cell, 31 runs: 5 to 13 s each on one H100.", "r²SCAN single point, in the main cell on 2×2×2 k-points, 29 runs: 27 to 86 s each on 16 vCPUs (AMD EPYC, Intel Xeon).", "r²SCAN single point, in the main cell, 11 runs: 20 to 48 s each on 8 vCPUs (AMD EPYC, Intel Xeon).", "r²SCAN relaxation, in the large cell: 31 s on 32 vCPUs (AMD EPYC).", "r²SCAN relaxation, in the large cell, 5 runs: 5 to 8 s each on one H100."]}